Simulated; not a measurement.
{"formula": "C3H4Cl2N4O4", "space_group": "Cc", "property": "relaxed structure and formation energy", "method": {"name": "r²SCAN+rVV10", "program": "dft", "known_error": "On molecular and organic crystals with hydrogen in our tests, none with a Hubbard U, it put 14 formation energies 0.1 eV per atom below their measured enthalpies, and made volumes 5% too small, on average. Its competing phases and elements may have used any of our builds. Put on one zero, their energies agreed within 0.13 meV per atom in nine of ten, but about one magnetic run in fifty ended in another state."}, "notes": ["The hull is built from a list of measured and predicted phases of these elements, in the same method. Most of those were relaxed by a learned potential and then loosely by DFT, which in a few left the potential's cell as it was.", "The formation energy leaves out zero-point energy, which matters with so much hydrogen, and in our tests those of compounds rich in N–H bonds lay 0.06 to 0.19 eV per atom below their measured enthalpies.", "The cohesive energy is relative to free atoms, and not to free molecules.", "An organic compound can lie far above the hull and still keep, since its bonds change only over high barriers.", "The groups are judged by their atoms' distances, and leave out bonds to metals.", "A label such as C1 counts that element's sites, in the structure's order.", "The formation energy is relative to graphite, H₂ molecules, O₂ molecules, N₂ molecules and Cl₂ molecules.", "Our list of phases has no other structure of this formula, so none was compared.", "In a crystal of molecules, the gap in r²SCAN+rVV10 was typically 35 to 45% narrower than by G₀W₀ in our tests."], "structure": {"cell": {"a": 5.901, "b": 16.4, "c": 8.336, "beta": 100.32}, "sites": [["C", "4a", 0, 0.0877, 0], ["C", "4a", 0.1392, 0.1495, 0.1118], ["C", "4a", 0.1644, 0.1327, 0.7572], ["H", "4a", 0.0791, 0.1357, 0.6305], ["H", "4a", 0.1828, 0.1947, 0.8039], ["H", "4a", 0.3351, 0.1056, 0.7638], ["H", "4a", 0.4338, 0.4629, 0.2798], ["O", "4a", 0.1717, 0.2938, 0.1205], ["O", "4a", 0.1929, 0.0873, 0.3726], ["O", "4a", 0.3566, 0.2585, 0.4844], ["O", "4a", 0.4341, 0.3178, 0.8246], ["N", "4a", 0.0206, 0.0837, 0.8443], ["N", "4a", 0.0485, 0.238, 0.0665], ["N", "4a", 0.0822, 0.1383, 0.2889], ["N", "4a", 0.3664, 0.455, 0.5772], ["Cl", "4a", 0.1888, 0.4787, 0.9537], ["Cl", "4a", 0.433, 0.1438, 0.1228]], "relaxed_in": "r²SCAN+rVV10", "before_relaxation": {"source": "a measured one from the Crystallography Open Database", "space_group": "Cc", "cell": {"a": 5.933, "b": 16.786, "c": 8.487, "beta": 100.47}, "sites": [["C", "4a", 0, 0.0863, 0], ["C", "4a", 0.138, 0.1492, 0.1066], ["C", "4a", 0.1668, 0.1269, 0.7583], ["H", "4a", 0.1015, 0.1245, 0.6438], ["H", "4a", 0.1709, 0.1824, 0.7946], ["H", "4a", 0.3229, 0.1053, 0.7765], ["H", "4a", 0.4454, 0.4583, 0.2931], ["O", "4a", 0.1701, 0.2893, 0.1025], ["O", "4a", 0.1964, 0.0938, 0.3661], ["O", "4a", 0.3578, 0.2643, 0.4711], ["O", "4a", 0.4318, 0.3154, 0.8107], ["N", "4a", 0.0256, 0.0799, 0.8479], ["N", "4a", 0.049, 0.2336, 0.054], ["N", "4a", 0.0832, 0.1419, 0.2794], ["N", "4a", 0.3691, 0.4538, 0.5775], ["Cl", "4a", 0.1972, 0.4782, 0.9591], ["Cl", "4a", 0.4306, 0.1434, 0.1196]]}}, "values": {"formation_energy_eV_per_atom": -0.107, "energy_above_hull_meV_per_atom": 662, "cohesive_energy_eV_per_atom": 3.97, "band_gap_eV": 2.08, "gap_is_direct": false, "least_direct_gap_eV": 2.12, "density_g_per_cm3": 1.93, "volume_Å3_per_atom": 11.67, "magnetic_order": "none", "covalent_groups_of_non_metals_per_formula_unit": {"C3H4Cl2N4O4": 1}, "dimensions_of_bonding": 0, "is_polar": true, "nearest_neighbours_Å": {"H–N": 1.02, "C–H": 1.09, "O–N": 1.2, "C–N": 1.31, "C–C": 1.51, "C–Cl": 1.72, "N–Cl": 1.72}, "neighbours": {"C1": "2 N at 1.31 and 1.33 Å (129° apart) and 1 C at 1.51 Å", "C2": "1 C at 1.51 Å, 2 N at 1.57 and 1.58 Å and 1 Cl at 1.72 Å", "C3": "3 H at 1.09 Å and 1 N at 1.45 Å", "H1, H2 and H3": "1 C at 1.09 Å", "H4": "1 N at 1.02 Å, facing 1 N at 2.14 Å (N–H···N 153°)", "O1, O2, O3 and O4": "1 N at 1.20 to 1.21 Å", "N1": "1 H at 1.02 Å and 2 C at 1.33 and 1.45 Å (C–N–C 129°)", "N2 and N3": "2 O at 1.20 to 1.21 Å (128° apart) and 1 C at 1.57 to 1.58 Å", "N4": "1 C at 1.31 Å and 1 Cl at 1.72 Å (C–N–Cl 114°)", "Cl1": "1 N at 1.72 Å", "Cl2": "1 C at 1.72 Å"}, "lowest_mixture_of_other_formulas": [{"formula": "CO2", "space_group": "Pa-3", "share_of_atoms": 0.353, "formation_energy_eV_per_atom": -1.384, "structure_is_from": "the Materials Project"}, {"formula": "NH4Cl", "space_group": "P-43m", "share_of_atoms": 0.353, "formation_energy_eV_per_atom": -0.706, "structure_is_from": "the Materials Project"}, {"formula": "N2", "space_group": "P4_2/mnm", "share_of_atoms": 0.176, "formation_energy_eV_per_atom": -0.047, "structure_is_from": "the Materials Project"}, {"formula": "C2Cl6", "space_group": "Pnma", "share_of_atoms": 0.078, "formation_energy_eV_per_atom": -0.301, "structure_is_from": "the Materials Project"}, {"formula": "C", "share_of_atoms": 0.039}], "energy_above_that_mixture_meV_per_atom": 662}, "measured": ["Measured at 150 K: a = 5.933 Å, b = 16.786 Å, c = 8.487 Å and β = 100.47° (Journal of the American Chemical Society, 2013; COD 4120300). The relaxed volume is 4.5% smaller. In the measured cell, the relaxed fractional coordinates put every atom but H within 0.13 Å of its measured place, and every H within 0.27 Å. A measured place of H is often rough, above all where it was found with X-rays, which hardly see H and put it too near the atom that it is bonded to.", "Measured: volume 12.22 Å³/atom (150 K, diffraction)."], "notes_on_the_results": {"notes": ["DFT reaches this structure both by itself and after a learned potential has taken the relaxation's first steps. No distortion of lower symmetry was looked for, except any that an order of spins or orbitals brings, so the crystal may be unstable against one.", "The strongest bonds, judged by their lengths, form separate C₃H₄O₄N₄Cl₂ groups, and the shortest contact between those is H–N at 2.14 Å. Between atoms other than H it is O–N at 2.87 Å.", "The relaxed crystal is itself among the listed phases, and the Materials Project or the COD lists a sample in its space group.", "No moments survive from a start with parallel spins.", "The band gap is indirect, from the zone-boundary point k = (0.5, 0.5, 0) to the zone-boundary point k = (0, 1, 0). The least direct gap lies at Γ. Here k is in the reciprocal axes of the conventional cell."]}, "run_times": {"relaxation_and_ground_state": ["The learned potential PET-MAD, first guess at the structure, which DFT may not use (34 atoms): 26 s on 4 vCPUs (AMD EPYC).", "r²SCAN+rVV10 single point, 2 runs (34 atoms, 24 k-points, spin-polarised): 12 to 15 s each on 16 vCPUs (AMD EPYC).", "r²SCAN+rVV10 relaxation, 4 runs (34 atoms): from 12 s (20 k-points, 5 steps) to 40 s (24 k-points, 14 steps) on 16 vCPUs (AMD EPYC), summing to 97 s.", "r²SCAN+rVV10 single point with band energies, 2 runs (34 atoms, 24 k-points): 13 s (bands at 28 k-points) and 19 s (bands at 70 k-points) on 16 vCPUs (AMD EPYC).", "Together these used 43 vCPU-minutes."]}}